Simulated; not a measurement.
{"formula": "Ti3O5", "space_group": "C2/c", "property": "lattice thermal conductivity", "of": {"temperature_K": 300}, "method": {"name": "harmonic phonons by finite displacements in r²SCAN+U", "program": "Our DFT code for the forces and phonopy 4.13 for the interpolation, with our own scripts for the force constants and sums", "known_error": "In our tests of r²SCAN, 11 of 136 crystals with a measured structure had an imaginary mode, and in 7 crystals whose lowest mode was at 20i to 73i cm⁻¹, VASP's lay within 9 cm⁻¹ of it."}, "notes": ["The electrons are smeared by 0.15 eV, which weakens any anomaly that comes from the Fermi surface.", "r²SCAN can invent an imaginary mode in a magnetic metal: in our test it gave a stable ferromagnet (hcp Co) a large one, in two programs.", "The k-points can move a metal's low modes far: in our tests a denser mesh raised one by half in one metal, and made a large imaginary one real in another.", "The spectrum is that of this magnetic state, and weak moments that the real metal lacks could hide an instability.", "The remaining notes are on the crystal's structure and ground state.", "A real form can lie above another if it is made at high pressure or temperature. DFT can also misrank two forms, as r²SCAN puts rutile above anatase, and hcp Co above bcc.", "r²SCAN+U can choose the wrong magnetic order, or give one to a crystal that really has none.", "A U can give moments to a compound with one d electron that really has none, as it does the metal SrVO₃, and VO₂, whose ions really pair."], "caution": "Some of these results are doubtful; see the notes after them.", "values": {"conductivity_W_per_m_K": null}, "structure": {"cell": {"a": 10.406, "b": 5.056, "c": 7.191, "beta": 112.79}, "sites": [["Ti", "4a", 0, 0, 0], ["Ti", "8f", 0.1324, 0.4899, 0.227], ["O", "4e", 0, 0.1877, 0.25], ["O", "8f", 0.0744, 0.3348, 0.942], ["O", "8f", 0.1849, 0.1469, 0.6538]], "relaxed_in": "r²SCAN+U (U = 1.4 eV on Ti)", "starting_structure": "a measured one from the Crystallography Open Database"}, "ground_state": {"method": "r²SCAN+U", "program": "our DFT code", "energy_above_hull_meV_per_atom": 14, "magnetic_order": "ferromagnetic", "kind_of_order_is_decided_in_this_method": false}, "notes_on_the_results": {"notes": ["No conductivity was calculated, since the Boltzmann equation needs every phonon to be real.", "The imaginary modes weren't calculated again with more k-points, although too few can make one where the bands are steep.", "There are imaginary modes at 3 of the 6 wavevectors that were calculated. The lowest calculated mode is 108i cm⁻¹ at Γ. It has 88% of its kinetic energy on Ti and 12% on O. Ti moves furthest. So the crystal, as calculated, would distort at 0 K, unless zero-point motion prevents it. Heat can make such a structure stable, which harmonic phonons can't show.", "The remaining notes are on the crystal's structure and ground state.", "The crystal lies 14 meV per atom above another structure of this formula, one from our own calculations in space group Cmc2_1.", "The magnetic order is undecided, since the lowest states are too close to rank with confidence."]}, "run_times": {"this_property": ["Our DFT code, r²SCAN+U single point, 119 runs (spin-polarised): from 18 s (16 atoms, 240 k-points) to 3.0 min (32 atoms, 120 k-points) on 16 vCPUs, summing to 3.0 h.", "phonopy, phonon spectrum and thermal properties from given force constants (16 atoms): 3 s on 4 vCPUs (AMD EPYC).", "phonopy, phonon density of states from given force constants (16 atoms): 2 s on 4 vCPUs (AMD EPYC).", "Together these used 48 vCPU-hours."]}}